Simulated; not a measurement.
{"series": "The ions of MCp(OH2), in the gas", "what_changes": "the central atom, M", "about": "These values are gathered from the members' own records, and the series may have further members that aren't given here. A pair of members is compared in the methods that have both. The methods disagree on it if two put it in opposite orders, each by more than any stated margin, and it's otherwise too close to tell if one is within that margin. Signs are counted likewise. A percentage is null where the mean size is within the margin. Agreement between methods doesn't show that they're right.", "quantities": [{"quantity": "the vertical ionisation energy, in eV", "methods_and_checks": ["Single points in PySCF, in a triple-zeta basis with diffuse functions (quadruple zeta for CCSD(T)), on ωB97X-D3(BJ) structures, with a shared spin–orbit shift and, unless the value is vertical, zero-point energy. A member may never have been made. The check that follows covers only the members that are marked as within it. On 24 measured vertical ionisation energies of transition metals' compounds (d⁰ and d¹⁰ halides and oxides, metallocenes and two carbonyls), ωB97M-V is off by a mean of 0.22 eV (2.3%), which passes the limit of 5% that was set beforehand, as do its trends."], "members": [{"member": "CoCp(OH2)", "ωB97M-V": 5.99, "PBE0-D3(BJ)": 5.92, "r²SCAN-D4": 6.06, "B2GP-PLYP-D3(BJ)": 6.37, "CCSD(T)": 6.13}, {"member": "RhCp(OH2)", "note": "In the reference determinant of B2GP-PLYP-D3(BJ), RhCp(OH2)⁺ at the neutral's structure is a mixture of spins (⟨S²⟩ is 0.94, against 0.75 for a pure doublet), which makes B2GP-PLYP-D3(BJ) less sure.", "ωB97M-V": 6.15, "PBE0-D3(BJ)": 6.15, "r²SCAN-D4": 6.13, "B2GP-PLYP-D3(BJ)": 6.12, "CCSD(T)": 6.09}, {"member": "IrCp(OH2)", "note": "The methods disagree on the spin of IrCp(OH2): the singlet is lower in B2GP-PLYP-D3(BJ), by up to 0.04 eV. The relaxed IrCp(OH2) is taken as the triplet in every method.", "ωB97M-V": 5.91, "PBE0-D3(BJ)": 5.9, "r²SCAN-D4": 5.92, "B2GP-PLYP-D3(BJ)": 5.84, "CCSD(T)": 5.86}, {"member": "CuCp(OH2)", "ωB97M-V": 6.99, "PBE0-D3(BJ)": 6.87, "r²SCAN-D4": 6.75, "B2GP-PLYP-D3(BJ)": 6.99, "CCSD(T)": 7.11}], "agreement": {"margin": 0.05, "all methods": {"on_each_member's_sign": {"agree": 4, "disagree": 0}, "on_each_pair's_order": {"agree": 4, "disagree": 1, "too_close_to_tell": 1}}, "PBE0-D3(BJ) against ωB97M-V": {"on_each_member's_sign": {"agree": 4, "disagree": 0}, "on_each_pair's_order": {"agree": 5, "disagree": 0, "too_close_to_tell": 1}, "mean_difference": -0.05, "mean_absolute_difference_as_percent_of_the_mean_size": 0.8, "mean_absolute_difference_in_changes_between_members_as_percent_of_their_mean_size": 12.4}, "r²SCAN-D4 against ωB97M-V": {"on_each_member's_sign": {"agree": 4, "disagree": 0}, "on_each_pair's_order": {"agree": 6, "disagree": 0}, "mean_difference": -0.045, "mean_absolute_difference_as_percent_of_the_mean_size": 1.4, "mean_absolute_difference_in_changes_between_members_as_percent_of_their_mean_size": 28.2}, "B2GP-PLYP-D3(BJ) against ωB97M-V": {"on_each_member's_sign": {"agree": 4, "disagree": 0}, "on_each_pair's_order": {"agree": 5, "disagree": 1}, "mean_difference": 0.07, "mean_absolute_difference_as_percent_of_the_mean_size": 1.9, "mean_absolute_difference_in_changes_between_members_as_percent_of_their_mean_size": 40.6}, "CCSD(T) against ωB97M-V": {"on_each_member's_sign": {"agree": 4, "disagree": 0}, "on_each_pair's_order": {"agree": 5, "disagree": 0, "too_close_to_tell": 1}, "mean_difference": 0.0375, "mean_absolute_difference_as_percent_of_the_mean_size": 1.5, "mean_absolute_difference_in_changes_between_members_as_percent_of_their_mean_size": 22.6}}}, {"quantity": "the adiabatic ionisation energy, in eV", "methods_and_checks": ["Single points in PySCF, in a triple-zeta basis with diffuse functions (quadruple zeta for CCSD(T)), on ωB97X-D3(BJ) structures, with a shared spin–orbit shift and, unless the value is vertical, zero-point energy. A member may never have been made. Each ion has the lowest form that any start reached. Other isomers weren't searched for, and may lie lower. The check that follows covers only the members that are marked as within it. On 23 measured adiabatic ionisation energies of transition metals' compounds (small oxides, carbonyls, Cp compounds and three monofluorides), ωB97M-V is off by a mean of 0.22 eV (2.9%), which passes the limit of 5% that was set beforehand, as do its trends."], "members": [{"member": "CoCp(OH2)", "ωB97M-V": 5.86, "PBE0-D3(BJ)": 5.78, "r²SCAN-D4": 5.93, "B2GP-PLYP-D3(BJ)": 6.22, "CCSD(T)": 6.0}, {"member": "RhCp(OH2)", "ωB97M-V": 5.84, "PBE0-D3(BJ)": 5.82, "r²SCAN-D4": 5.81, "B2GP-PLYP-D3(BJ)": 5.69, "CCSD(T)": 5.77}, {"member": "IrCp(OH2)", "note": "The methods disagree on the spin of IrCp(OH2): the singlet is lower in B2GP-PLYP-D3(BJ), by up to 0.04 eV. The relaxed IrCp(OH2) is taken as the triplet in every method.", "ωB97M-V": 5.68, "PBE0-D3(BJ)": 5.67, "r²SCAN-D4": 5.72, "B2GP-PLYP-D3(BJ)": 5.58, "CCSD(T)": 5.67}, {"member": "CuCp(OH2)", "note": "CuCp(OH2)⁺ has 1 stretched or broken Cu–C bond (2.97 Å). So this value isn't comparable with an intact ion's.", "ωB97M-V": 6.83, "PBE0-D3(BJ)": 6.68, "r²SCAN-D4": 6.57, "B2GP-PLYP-D3(BJ)": 6.79, "CCSD(T)": 6.96}], "agreement": {"margin": 0.05, "all methods": {"on_each_member's_sign": {"agree": 4, "disagree": 0}, "on_each_pair's_order": {"agree": 5, "disagree": 0, "too_close_to_tell": 1}}, "PBE0-D3(BJ) against ωB97M-V": {"on_each_member's_sign": {"agree": 4, "disagree": 0}, "on_each_pair's_order": {"agree": 5, "disagree": 0, "too_close_to_tell": 1}, "mean_difference": -0.065, "mean_absolute_difference_as_percent_of_the_mean_size": 1.1, "mean_absolute_difference_in_changes_between_members_as_percent_of_their_mean_size": 13.8}, "r²SCAN-D4 against ωB97M-V": {"on_each_member's_sign": {"agree": 4, "disagree": 0}, "on_each_pair's_order": {"agree": 5, "disagree": 0, "too_close_to_tell": 1}, "mean_difference": -0.045, "mean_absolute_difference_as_percent_of_the_mean_size": 1.7, "mean_absolute_difference_in_changes_between_members_as_percent_of_their_mean_size": 30.5}, "B2GP-PLYP-D3(BJ) against ωB97M-V": {"on_each_member's_sign": {"agree": 4, "disagree": 0}, "on_each_pair's_order": {"agree": 5, "disagree": 0, "too_close_to_tell": 1}, "mean_difference": 0.0175, "mean_absolute_difference_as_percent_of_the_mean_size": 2.7, "mean_absolute_difference_in_changes_between_members_as_percent_of_their_mean_size": 45.8}, "CCSD(T) against ωB97M-V": {"on_each_member's_sign": {"agree": 4, "disagree": 0}, "on_each_pair's_order": {"agree": 5, "disagree": 0, "too_close_to_tell": 1}, "mean_difference": 0.0475, "mean_absolute_difference_as_percent_of_the_mean_size": 1.4, "mean_absolute_difference_in_changes_between_members_as_percent_of_their_mean_size": 22.2}}}, {"quantity": "the adiabatic electron affinity, in eV", "methods_and_checks": ["Single points in PySCF, in a triple-zeta basis with diffuse functions (quadruple zeta for CCSD(T)), on ωB97X-D3(BJ) structures, with a shared spin–orbit shift and, unless the value is vertical, zero-point energy. A member may never have been made. Each ion has the lowest form that any start reached. Other isomers weren't searched for, and may lie lower. The check that follows covers only the members that are marked as within it. On 36 measured adiabatic electron affinities of transition metals' compounds (mostly oxides and carbonyls, with only two halides), ωB97M-V is off by a mean of 0.20 eV (9.8%), which passes the limit of 12% that was set beforehand, as do its trends."], "members": [{"member": "CoCp(OH2)", "note": "CoCp(OH2)⁻ has 1 stretched or broken O–H bond (2.46 Å) and 1 new Co–H contact at a bonding distance (1.51 Å). So this value isn't comparable with an intact ion's. In the reference determinant of CCSD(T), CoCp(OH2)⁻ is a mixture of spins (⟨S²⟩ is 1.05, against 0.75 for a pure doublet), which makes CCSD(T) and B2GP-PLYP-D3(BJ) less sure. ", "ωB97M-V": 1.36, "PBE0-D3(BJ)": 1.27, "r²SCAN-D4": 1.73, "B2GP-PLYP-D3(BJ)": 0.79, "CCSD(T)": 1.43}, {"member": "RhCp(OH2)", "note": "RhCp(OH2)⁻ has 1 stretched or broken Rh–O bond (3.46 Å). Without the long bond, its pieces are C5H5Rh (Hirshfeld charge -0.86) and OH2 (Hirshfeld charge -0.14). So this value isn't comparable with an intact ion's.", "ωB97M-V": 0.35, "PBE0-D3(BJ)": 0.49, "r²SCAN-D4": 0.53, "B2GP-PLYP-D3(BJ)": 0.42, "CCSD(T)": 0.51}, {"member": "IrCp(OH2)", "note": "IrCp(OH2)⁻ has 1 stretched or broken Ir–O bond (3.46 Å). Without the long bond, its pieces are C5H5Ir (Hirshfeld charge -0.85) and OH2 (Hirshfeld charge -0.15). So this value isn't comparable with an intact ion's. The methods disagree on the spin of IrCp(OH2): the singlet is lower in B2GP-PLYP-D3(BJ), by up to 0.04 eV. The relaxed IrCp(OH2) is taken as the triplet in every method.", "ωB97M-V": 0.64, "PBE0-D3(BJ)": 0.72, "r²SCAN-D4": 0.79, "B2GP-PLYP-D3(BJ)": 0.69, "CCSD(T)": 0.8}, {"member": "CuCp(OH2)", "note": "CuCp(OH2)⁻ has 1 stretched or broken Cu–O bond (5.32 Å). Without the long bond, its pieces are C5H5Cu (Hirshfeld charge -0.94) and OH2 (Hirshfeld charge -0.06). So this value isn't comparable with an intact ion's. In CCSD(T) the vertical affinity is above the adiabatic one, by up to 0.16 eV in electronic energy, which a method's own lowest structures and states couldn't give. These are single points on ωB97X-D3(BJ)'s, so at least one of the two values is poor there.", "ωB97M-V": 0.26, "PBE0-D3(BJ)": 0.39, "r²SCAN-D4": 0.4, "B2GP-PLYP-D3(BJ)": 0.27, "CCSD(T)": 0.2}], "agreement": {"margin": 0.05, "all methods": {"on_each_member's_sign": {"agree": 4, "disagree": 0}, "on_each_pair's_order": {"agree": 6, "disagree": 0}}, "PBE0-D3(BJ) against ωB97M-V": {"on_each_member's_sign": {"agree": 4, "disagree": 0}, "on_each_pair's_order": {"agree": 6, "disagree": 0}, "mean_difference": 0.065, "mean_absolute_difference_as_percent_of_the_mean_size": 16.9, "mean_absolute_difference_in_changes_between_members_as_percent_of_their_mean_size": 20.6}, "r²SCAN-D4 against ωB97M-V": {"on_each_member's_sign": {"agree": 4, "disagree": 0}, "on_each_pair's_order": {"agree": 6, "disagree": 0}, "mean_difference": 0.21, "mean_absolute_difference_as_percent_of_the_mean_size": 32.2, "mean_absolute_difference_in_changes_between_members_as_percent_of_their_mean_size": 20.1}, "B2GP-PLYP-D3(BJ) against ωB97M-V": {"on_each_member's_sign": {"agree": 4, "disagree": 0}, "on_each_pair's_order": {"agree": 6, "disagree": 0}, "mean_difference": -0.11, "mean_absolute_difference_as_percent_of_the_mean_size": 26.8, "mean_absolute_difference_in_changes_between_members_as_percent_of_their_mean_size": 54.6}, "CCSD(T) against ωB97M-V": {"on_each_member's_sign": {"agree": 4, "disagree": 0}, "on_each_pair's_order": {"agree": 6, "disagree": 0}, "mean_difference": 0.0825, "mean_absolute_difference_as_percent_of_the_mean_size": 17.2, "mean_absolute_difference_in_changes_between_members_as_percent_of_their_mean_size": 20.9}}}, {"quantity": "the peak of the total cross section for ionisation by electrons, in Å²", "methods_and_checks": ["The binary-encounter-Bethe (BEB) model, on PySCF's Hartree–Fock orbitals with its threshold moved to DFT's ionisation energy, or on G₀W₀'s levels from ωB97X-D3(BJ). Both have core potentials beyond Ne. On 1 measured peak cross section of a transition metal's compound, BEB on Hartree–Fock's levels is off by 0.30 Å² (2.0%), but that is too few to judge."], "members": [{"member": "CoCp(OH2)", "BEB on Hartree–Fock's levels": 17.5, "BEB on G₀W₀'s levels": 20.9}, {"member": "RhCp(OH2)", "BEB on Hartree–Fock's levels": 20.4, "BEB on G₀W₀'s levels": 24.6}, {"member": "IrCp(OH2)", "note": "The methods disagree on the spin of IrCp(OH2): the singlet is lower in B2GP-PLYP-D3(BJ), by up to 0.04 eV. The relaxed IrCp(OH2) is taken as the triplet in every method.", "BEB on Hartree–Fock's levels": 21.2, "BEB on G₀W₀'s levels": 25.6}, {"member": "CuCp(OH2)", "BEB on Hartree–Fock's levels": 16.9, "BEB on G₀W₀'s levels": 19.5}], "agreement": {"BEB on G₀W₀'s levels against BEB on Hartree–Fock's levels": {"on_each_member's_sign": {"agree": 4, "disagree": 0}, "on_each_pair's_order": {"agree": 6, "disagree": 0}, "mean_difference": 3.65, "mean_absolute_difference_as_percent_of_the_mean_size": 19.2, "mean_absolute_difference_in_changes_between_members_as_percent_of_their_mean_size": 39.2}}}, {"quantity": "the mean static electronic polarisability, in Å³", "methods_and_checks": ["ωB97M-V without its VV10 term, in PySCF, with all electrons in x2c-TZVPPall and diffuse functions. The polarisability is the electronic part alone, from the dipole in small static fields. The check that follows covers only the members that are marked as within it. On 16 measured polarisabilities (of hydrides, halides, three metallocenes and OsO4), ωB97M-V is off by a mean of 0.31 Å³ (3.6%), which passes the limit of 6% that was set beforehand, as do its trends."], "members": [{"member": "CoCp(OH2)", "ωB97M-V": 13.1}, {"member": "RhCp(OH2)", "ωB97M-V": 14.5}, {"member": "IrCp(OH2)", "note": "The methods disagree on the spin of IrCp(OH2): the singlet is lower in B2GP-PLYP-D3(BJ), by up to 0.04 eV. The relaxed IrCp(OH2) is taken as the triplet in every method.", "ωB97M-V": 15.6}, {"member": "CuCp(OH2)", "ωB97M-V": 12.7}]}]}